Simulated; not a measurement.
{"property": "hyperfine couplings of a paramagnetic defect, as ESR and ENDOR would see them", "host": "hexagonal La₂O₃", "formula": "La2O3", "defect": "Y on a site of La next to an interstitial O", "symbol": "Y_La–O_i", "charge": 1, "spin_S": "1/2", "method": "Every coupling is calculated by DFT, and not measured, in the plane-wave PAW program VASP 6.6.1 (a patched build), with the tensors as in Szász, Hornos, Marsman and Gali (Phys. Rev. B 88, 075202). Each is under its method's name: the screened hybrid HSE06; DD-PBE0, an unscreened hybrid with a share of 1/ε∞ = 0.225 of exact exchange (with ε∞ from r²SCAN in our DFT code); the meta-GGA r²SCAN; or the GGA PBEsol. With less exact exchange a trapped carrier tends to spread further. The cell has 120 sites, on r²SCAN's lattice from our DFT code, with the Γ point alone, a cutoff of 400 eV and the PAW files La_GW, O and Y_sv. The starting structure and the spin came from an earlier search over sites, shapes and spins, in r²SCAN and HSE06 in our DFT code. HSE06 relaxed it at that spin, aiming at forces under 0.05 eV/Å. Each method was then made self-consistent at that one structure and spin, from HSE06's orbitals. The contact term includes VASP's perturbative term for the core's polarisation at O, which VASP finds with a GGA's potential in every method. It leaves out the frozen core's polarisation at La and Y. No quadrupole coupling is given for La, as the field gradient there depends too much on the PAW file or on spin–orbit coupling. The calculation is scalar-relativistic, with no spin–orbit coupling, and so has no g shift and no orbital term. It has no vibrations either. Nuclear spins, moments and abundances are from EasySpin's table, after Stone (IAEA INDC(NDS)-0658 and 0650).", "lab_check": "For nuclei other than transition-metal guests' own, the method passed its check against 73 measured couplings of 45 centres: HSE06's median error in a coupling's size was 7%, with 65 within 30%. DD-PBE0's was 7%, r²SCAN's 10% and PBEsol's 19%. HSE06's median error in 16 measured quadrupole couplings' sizes was 8%, and 58 of 71 centres had the point group of their source's model. Signs weren't checked, and many of the measured values were read from abstracts or from others' tables. Another 8 measured centres have no finished calculation.", "known_error": "In tests in HSE06 on a few centres, the largest coupling of the atom with the most spin changed by up to 7% in a cell twice as large (5 centres, in SiC, AlN, Si₃N₄ and HfO₂), by up to 3% with a higher cutoff and finer grids (9 centres), and by under 1% when relaxed further (10). In the first two of those tests, weaker couplings changed by up to 11% and 6%. All of those were at the Γ point. For five more centres in smaller cells of InGaZnO₄, In₂O₃ and ZnO, three of them at a mean-value point, the higher cutoff and finer grids changed none by over 4%. In narrower gaps the spin reaches further, and the errors are larger: for Se⁺ in Si, in PBEsol, 512 sites on a mesh changed the nearest Si's coupling by about 20%, and a weaker one by over a factor of two. Each PAW file was tested on a few small radicals or free ions, against all-electron X2C in PySCF in the same functional, with the coupling's operator by our own code. Each isotope below has VASP's error in a for the worst test with s-like spin, and for the worst with pure p or d spin, whose a comes from polarisation alone, where there was such a test. Those errors are percentages of the all-electron HSE06 value, and a positive one lies on the side away from zero. With p or d spin, much of r²SCAN's and PBEsol's difference from HSE06 in a is this error in the core's treatment, so b and the atoms' spins compare the functionals more fairly. The field gradients weren't tested in that way. Quadrupole couplings of B, Zn, Ga, Ge and In may be somewhat off. Searching 61 defects again, with three times the random moves, found a lower state at 7 of their 183 stable charges (4%).", "definitions": "Couplings are for H = S·A·I, with the state's whole spin S, and include the sign of the isotope's magnetic moment. The isotropic part a is the contact term. The axial part b is half of the dipolar principal value of largest size, so an axial tensor has a + 2b along its axis and a − b across it. At g = 2, 28.0 MHz splits a line by 1 mT. Vzz is the electric field gradient's principal value of largest size, and η is |Vxx − Vyy|/|Vzz|. In the methods other than HSE06, b and Vzz are from the principal values whose axes lie nearest to HSE06's. An atom's spin is the net spin, in electrons, of all the space that is nearer to it than to any other atom, so a vacancy's is shared among its neighbours. The parts by angular momentum are those within its PAW sphere, which misses much of a diffuse orbital and can take in some of a neighbour's. Places are in Å from the defect's middle. They and the axes are in the Cartesian frame of the primitive cell below. A small v is a vacancy.", "notes": ["In the search this charge was never the lowest, at any Fermi level in the gap, so it would be seen only out of equilibrium, as after light or irradiation."], "structure_in_HSE06": {"in_words": "One Y lies 0.30 Å from a 7-fold site of La, with 7 O at 2.18 to 2.99 Å. One O lies 0.81 Å from a 6-fold site of O, with 1 O at 1.32 Å, 1 Y at 2.40 Å and 3 La at 2.56 to 3.03 Å. Those two atoms are 2.40 Å apart.", "atoms_as_element_x_y_z_spin": ["O -0.25 -0.86 -0.79 0.45", "Y 0.25 0.86 0.79 -0.01", "O 0.52 -1.91 -1.06 0.39", "O 0.13 2.99 1.26 0.00", "O 2.01 -0.42 1.22 0.00", "O 0.21 0.79 3.04 0.00", "O -1.66 -0.32 1.22 0.08", "O 1.93 1.76 -0.84 0.00", "La -1.95 -0.32 -2.62 0.00", "La -1.87 -2.67 0.59 -0.01", "O 0.15 0.66 -3.19 0.02", "O -1.86 1.91 -1.05 0.00", "La 2.18 -0.36 -2.53 0.00", "O -1.73 -2.63 -3.15 0.00", "La 2.25 -2.75 0.65 0.00", "O -3.69 -1.49 -0.98 0.00", "O 0.15 -3.75 1.21 0.02", "La 0.16 -3.96 -2.60 0.00", "La 0.15 3.05 3.69 0.00", "La 2.14 -0.43 3.67 0.00", "La -1.79 -0.37 3.64 0.00", "La 2.09 4.13 0.56 0.00", "O 2.09 -2.67 -3.16 0.03", "La 4.03 0.69 0.54 0.00"]}, "spin_on_all_atoms_by_element": {"HSE06": {"La": -0.01, "O": 1.01, "Y": -0.01}, "DD-PBE0": {"La": -0.01, "O": 1.01, "Y": -0.01}, "r²SCAN": {"La": -0.01, "O": 1.01, "Y": -0.01}, "PBEsol": {"La": 0.01, "O": 1.0, "Y": 0.0}}, "isotopes": {"¹⁷O": {"I": "5/2", "γ/2π_MHz/T": -5.774, "Q_barn": -0.0256, "natural_abundance_percent": 0.038, "tests_on_radicals": {"with s-like spin": {"all_electron_a_in_HSE06_MHz": -275, "VASP's_error_percent": {"HSE06": 3, "r²SCAN": 15, "PBEsol": 6}}, "with pure p spin": {"all_electron_a_in_HSE06_MHz": -58.8, "VASP's_error_percent": {"HSE06": 5, "r²SCAN": 69, "PBEsol": 19}}, "VASP's_error_in_b_in_HSE06_percent": 2}}, "⁸⁹Y": {"I": "1/2", "γ/2π_MHz/T": -2.095, "natural_abundance_percent": 100.0, "tests_on_radicals": {"with pure d spin": "none", "with s-like spin": {"all_electron_a_in_HSE06_MHz": -782, "VASP's_error_percent": {"HSE06": 3, "r²SCAN": 4, "PBEsol": 3}}, "VASP's_error_in_b_in_HSE06_percent": 8}}, "¹³⁹La": {"I": "7/2", "γ/2π_MHz/T": 6.061, "Q_barn": 0.2, "natural_abundance_percent": 99.91, "tests_on_radicals": {"with pure d spin": "none", "with s-like spin": {"all_electron_a_in_HSE06_MHz": 2920, "VASP's_error_percent": {"HSE06": -8, "r²SCAN": -11, "PBEsol": -17}}, "VASP's_error_in_b_in_HSE06_percent": -2}}}, "about_the_shells": "No symmetry was imposed on the runs. The approximate point group has those of the crystal's operations that keep the nearby atoms within 0.07 Å (0.2 Å in a flexible network, if its bonds match), and the main spins and their couplings within 15%, in HSE06 or on a mesh if one was run. Spins and tensors are averaged over it, since the supercell and its k-point often have less symmetry than the defect. Where they split like nuclei by more than that, the group found is too low. A shell is the nuclei of one element that lie about as far from the defect's middle and whose principal values match within about 5% of the largest, by symmetry or by chance. Its values are their mean, and its place, neighbours and axis are those of one of them. Only the defect's own atoms, those with the most spin and the most strongly coupled are given, and none that lies nearly as close to the defect's image in the next cell. The values are for one frozen structure, whose spin can be gathered on fewer atoms than ESR finds. A real centre that hops or tunnels between like distortions shows their average, and one on another of the host's sites may differ.", "approximate_point_group": "C1", "shells": [{"nucleus": "¹⁷O", "count": 1, "role": "the defect's own and the one with the most spin in HSE06", "place_Å": "-0.25 -0.86 -0.79", "neighbours": "1 O at 1.32 Å, 1 Y at 2.40 Å and 3 La at 2.56 to 3.03 Å", "spin_on_each_atom": {"HSE06": 0.449, "DD-PBE0": 0.444, "r²SCAN": 0.394, "PBEsol": 0.355}, "spin_in_its_sphere_in_HSE06": {"s": 0.008, "p": 0.389}, "isotropic_a_MHz": {"HSE06": -42.9, "DD-PBE0": -39.8, "r²SCAN": -58.4, "PBEsol": -19.2}, "core's_part_of_a_in_HSE06_MHz": 67.9, "axial_b_MHz": {"HSE06": -82.1, "DD-PBE0": -81.1, "r²SCAN": -72.3, "PBEsol": -62.6}, "principal_values_in_HSE06_MHz": [-207, 40.6, 37.8], "axis_of_b_in_HSE06": "-0.28 -0.39 0.88", "quadrupole_coupling_eQVzz/h_MHz": {"HSE06": 14.7, "DD-PBE0": 14.6, "r²SCAN": 13.8, "PBEsol": 12.7}, "η_in_HSE06": 0.92}, {"nucleus": "⁸⁹Y", "count": 1, "role": "the defect's own", "place_Å": "0.25 0.86 0.79", "from_the_nearest_atom_with_the_most_spin_Å": 2.4, "neighbours": "7 O at 2.18 to 2.99 Å", "spin_on_each_atom": {"HSE06": -0.005, "DD-PBE0": -0.005, "r²SCAN": -0.005, "PBEsol": -0.004}, "spin_in_its_sphere_in_HSE06": {"s": -0.001, "p": -0.003, "d": -0.005}, "isotropic_a_MHz": {"HSE06": 3.61, "DD-PBE0": 3.56, "r²SCAN": 3.91, "PBEsol": 2.98}, "axial_b_MHz": {"HSE06": -0.14, "DD-PBE0": -0.14, "r²SCAN": -0.16, "PBEsol": -0.12}, "principal_values_in_HSE06_MHz": [3.79, 3.73, 3.33], "axis_of_b_in_HSE06": "0.90 -0.42 0.05"}, {"nucleus": "¹⁷O", "count": 1, "place_Å": "0.52 -1.91 -1.06", "from_the_nearest_atom_with_the_most_spin_Å": 1.32, "neighbours": "1 O at 1.32 Å and 4 La at 2.57 to 3.01 Å", "spin_on_each_atom": {"HSE06": 0.389, "DD-PBE0": 0.385, "r²SCAN": 0.344, "PBEsol": 0.315}, "spin_in_its_sphere_in_HSE06": {"s": 0.007, "p": 0.328}, "isotropic_a_MHz": {"HSE06": -35.3, "DD-PBE0": -32.6, "r²SCAN": -47.7, "PBEsol": -14.1}, "core's_part_of_a_in_HSE06_MHz": 57.5, "axial_b_MHz": {"HSE06": -70.5, "DD-PBE0": -69.7, "r²SCAN": -62.2, "PBEsol": -54.3}, "principal_values_in_HSE06_MHz": [-176, 37.0, 33.6], "axis_of_b_in_HSE06": "-0.29 -0.38 0.88", "quadrupole_coupling_eQVzz/h_MHz": {"HSE06": -14.7, "DD-PBE0": -14.7, "r²SCAN": -15.0, "PBEsol": -14.4}, "η_in_HSE06": 0.96}, {"nucleus": "¹⁷O", "count": 1, "place_Å": "-1.66 -0.32 1.22", "from_the_nearest_atom_with_the_most_spin_Å": 2.52, "neighbours": "1 Y at 2.29 Å, 3 La at 2.41 to 2.44 Å and 1 O at 2.52 Å", "spin_on_each_atom": {"HSE06": 0.081, "DD-PBE0": 0.084, "r²SCAN": 0.107, "PBEsol": 0.111}, "spin_in_its_sphere_in_HSE06": {"s": 0.002, "p": 0.073}, "isotropic_a_MHz": {"HSE06": -13.6, "DD-PBE0": -13.1, "r²SCAN": -18.6, "PBEsol": -10.2}, "core's_part_of_a_in_HSE06_MHz": 11.8, "axial_b_MHz": {"HSE06": -13.7, "DD-PBE0": -14.1, "r²SCAN": -17.2, "PBEsol": -16.8}, "principal_values_in_HSE06_MHz": [-41.0, 0.11, 0.05], "axis_of_b_in_HSE06": "-0.58 0.29 0.76", "quadrupole_coupling_eQVzz/h_MHz": {"HSE06": -1.02, "DD-PBE0": -1.07, "r²SCAN": -1.41, "PBEsol": -1.43}, "η_in_HSE06": 0.61}, {"nucleus": "¹³⁹La", "count": 1, "place_Å": "-1.87 -2.67 0.59", "from_the_nearest_atom_with_the_most_spin_Å": 2.79, "neighbours": "8 O at 2.29 to 3.01 Å", "spin_on_each_atom": {"HSE06": -0.006, "DD-PBE0": -0.005, "r²SCAN": -0.005, "PBEsol": -0.003}, "spin_in_its_sphere_in_HSE06": {"p": -0.001, "d": -0.003}, "isotropic_a_MHz": {"HSE06": -14.0, "DD-PBE0": -13.5, "r²SCAN": -13.0, "PBEsol": -9.16}, "axial_b_MHz": {"HSE06": -0.92, "DD-PBE0": -0.9, "r²SCAN": -0.94, "PBEsol": -0.67}, "principal_values_in_HSE06_MHz": [-15.8, -13.4, -12.7], "axis_of_b_in_HSE06": "0.69 0.61 -0.38"}, {"nucleus": "¹³⁹La", "count": 1, "place_Å": "-1.79 -0.37 3.64", "from_the_nearest_atom_with_the_most_spin_Å": 4.72, "neighbours": "7 O at 2.35 to 2.76 Å", "spin_on_each_atom": {"HSE06": 0.002, "DD-PBE0": 0.002, "r²SCAN": 0.002, "PBEsol": 0.004}, "spin_in_its_sphere_in_HSE06": {"p": 0.001}, "isotropic_a_MHz": {"HSE06": 8.97, "DD-PBE0": 9.43, "r²SCAN": 12.9, "PBEsol": 9.5}, "axial_b_MHz": {"HSE06": 2.69, "DD-PBE0": 2.8, "r²SCAN": 4.25, "PBEsol": 4.97}, "principal_values_in_HSE06_MHz": [14.3, 6.33, 6.23], "axis_of_b_in_HSE06": "0.07 -0.03 1.00"}, {"nucleus": "¹⁷O", "count": 1, "place_Å": "2.09 -2.67 -3.16", "from_the_nearest_atom_with_the_most_spin_Å": 3.79, "neighbours": "4 La at 2.38 to 2.42 Å and 1 O at 2.73 Å", "spin_on_each_atom": {"HSE06": 0.027, "DD-PBE0": 0.028, "r²SCAN": 0.037, "PBEsol": 0.042}, "spin_in_its_sphere_in_HSE06": {"s": 0.001, "p": 0.025}, "isotropic_a_MHz": {"HSE06": -4.56, "DD-PBE0": -4.41, "r²SCAN": -6.51, "PBEsol": -3.67}, "core's_part_of_a_in_HSE06_MHz": 4.02, "axial_b_MHz": {"HSE06": -4.84, "DD-PBE0": -4.95, "r²SCAN": -6.23, "PBEsol": -6.49}, "principal_values_in_HSE06_MHz": [-14.2, 0.31, 0.25], "axis_of_b_in_HSE06": "-0.62 0.27 0.74", "quadrupole_coupling_eQVzz/h_MHz": {"HSE06": -0.45, "DD-PBE0": -0.47, "r²SCAN": -0.58, "PBEsol": -0.65}, "η_in_HSE06": 0.16}, {"nucleus": "¹⁷O", "count": 1, "place_Å": "0.15 0.66 -3.19", "from_the_nearest_atom_with_the_most_spin_Å": 2.87, "neighbours": "4 La at 2.37 to 2.41 Å", "spin_on_each_atom": {"HSE06": 0.022, "DD-PBE0": 0.023, "r²SCAN": 0.03, "PBEsol": 0.033}, "spin_in_its_sphere_in_HSE06": {"s": 0.001, "p": 0.021}, "isotropic_a_MHz": {"HSE06": -3.29, "DD-PBE0": -3.15, "r²SCAN": -4.66, "PBEsol": -2.34}, "core's_part_of_a_in_HSE06_MHz": 3.34, "axial_b_MHz": {"HSE06": -4.05, "DD-PBE0": -4.14, "r²SCAN": -5.08, "PBEsol": -5.27}, "principal_values_in_HSE06_MHz": [-11.4, 0.8, 0.73], "axis_of_b_in_HSE06": "0.11 -0.36 0.92", "quadrupole_coupling_eQVzz/h_MHz": {"HSE06": -0.36, "DD-PBE0": -0.37, "r²SCAN": -0.42, "PBEsol": -0.47}, "η_in_HSE06": 0.19}], "agreement_between_methods": {"about": "Each is against HSE06. The overlap is 1 − Σ|s − s′|/Σ(|s| + |s′|) over all atoms, and is 1 where their spins are the same. The counts and the mean are over the shells above that have a principal value of 5 MHz or more in HSE06, and the mean is of the changes' sizes, in the principal value whose axis lies nearest to that of HSE06's largest. DD-PBE0 has nearly HSE06's share of exact exchange in this host, so their agreement is little test.", "DD-PBE0": {"overlap_of_the_atoms'_spins": 0.99, "shells_with_the_same_sign_of_a": "7 of 7", "same_strongest_shell": true, "mean_change_in_the_largest_principal_value_percent": 2}, "r²SCAN": {"overlap_of_the_atoms'_spins": 0.9, "shells_with_the_same_sign_of_a": "7 of 7", "same_strongest_shell": true, "mean_change_in_the_largest_principal_value_percent": 22}, "PBEsol": {"overlap_of_the_atoms'_spins": 0.84, "shells_with_the_same_sign_of_a": "7 of 7", "same_strongest_shell": true, "mean_change_in_the_largest_principal_value_percent": 24}}, "host_crystal": {"space_group": "P-3m1", "primitive_cell_Å": ["3.9352 0.0000 0.0000", "-1.9676 3.4080 0.0000", "0.0000 0.0000 6.1270"], "supercell_matrix": [[2, 4, 0], [2, -2, 0], [-1, -2, -2]], "nearest_image_Å": 13.6}, "run_times": ["a rough start in PBEsol or PBEsol+U, an HSE06 relaxation, and the couplings in HSE06 and then in the three other methods, in VASP (121 atoms): 16,178 s on 16 vCPUs (AMD EPYC)."]}